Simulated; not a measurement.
{"formula": "La3MgP2N6", "space_group": "P-3m1", "property": "plasma frequency and Fermi velocity", "method": {"name": "r²SCAN", "program": "The DFT code and BoltzTraP2 26.3.1", "known_error": "In our tests on 28 metals, its plasma frequencies missed the measured ones by 13% in the median and were mostly too high, most of all in the magnets Fe and FeSn, at 1.7 and 2.6 times the measured."}, "notes": ["BoltzTraP2 interpolated the bands from 394 irreducible k-points. The sums over the Fermi surface are at 300 K, without spin–orbit coupling. The plasma frequency is Drude's, unscreened. All electrons are taken to have one mean free path λ, which isn't calculated. Correlations that make electrons heavier are left out."], "caution": "Some of these results are doubtful; see the notes after them.", "values": {"plasma_frequency_eV": 1.77, "rms_fermi_velocity_1e5_m_per_s": 2.91, "resistivity_times_mean_free_path_1e-16_ohm_m2": 46.9, "lowest_plasma_frequency_eV": 0.77, "highest_plasma_frequency_eV": 2.87, "resistivity_times_mean_free_path_along_best_axis_1e-16_ohm_m2": 18.3, "resistivity_times_mean_free_path_along_worst_axis_1e-16_ohm_m2": 214}, "structure": {"cell": {"a": 5.61, "c": 6.362}, "sites": [["La", "1a", 0, 0, 0], ["La", "2d", "1/3", "2/3", 0.3468], ["Mg", "1b", 0, 0, 0.5], ["P", "2d", "1/3", "2/3", 0.8037], ["N", "6i", 0.1765, 0.8235, 0.7053]], "relaxed_in": "r²SCAN", "starting_structure": "a calculated one from the Alexandria database"}, "ground_state": {"method": "r²SCAN", "program": "dft", "energy_above_hull_meV_per_atom": 56, "magnetic_order": "none"}, "notes_on_the_results": {"notes": ["The plasma frequency is 0.77 eV in the ab plane and 2.87 along c, with a root mean square of 1.77. On their own k-mesh, these sums have 0.20 states per eV and atom at the Fermi level.", "The resistivity times λ is 214 × 10⁻¹⁶ Ω m² in the ab plane and 18.3 along c, with a harmonic mean of 46.9.", "Its free electrons move almost only along one direction. Such a metal often opens a gap by a Peierls distortion, which needs a larger cell or less symmetry than the relaxation allows.", "The remaining notes are on the crystal's structure and ground state.", "The ground state's Fermi level lies about 0.6 eV below a gap of about 1.2 eV, with 1 hole between them for every 12 atoms."]}, "run_times": {"this_property": ["r²SCAN single point with band energies (12 atoms, 288 k-points, bands at 62 k-points): 22 s on 4 vCPUs (AMD EPYC).", "r²SCAN single point with band energies, 4 runs (12 atoms, 288 k-points): from 10 s (bands at 131 k-points) to 20 s (bands at 320 k-points) on 16 vCPUs (AMD EPYC), summing to 65 s.", "BoltzTraP2, band interpolation and Boltzmann transport, 3 runs (12 atoms, 3 bands): from 3 s (62 irreducible k-points) to 3 s (394 irreducible k-points) on 4 vCPUs (AMD EPYC), summing to 9 s.", "Together these used 19 vCPU-minutes."]}}